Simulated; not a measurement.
{"formula": "Ca3UTi4O12", "space_group": "Pm", "property": "magnetic ground state among collinear orders", "method": {"name": "r²SCAN+U (U = 1 eV on uranium and 1.4 eV on Ti)", "program": "dft", "known_error": "On oxides and halides of Ce and uranium we have tested it on only two measured magnets, which are too few to give its error."}, "notes": ["The moments are spins alone, and a site's is that within a sphere whose radius is about 0.4 of its atom's shortest bond.", "A label such as Ti1 counts that element's sites, in the structure's order.", "The values with spin–orbit coupling rest on a further run, with no atom moved and the spins started along c. All the others leave it out. A small change in an actinide's spin doesn't show that the coupling matters little.", "The polarisation is averaged over about 0.1 eV.", "The moments on uranium are the spins alone, without the orbital moment, which opposes the spin and is usually as large or larger. The real moments on uranium, and their order, may be quite different, or they may vanish."], "caution": "Some of these results are doubtful; see the notes after them.", "values": {"magnetic_order": "ferromagnetic", "kind_of_order_is_decided_in_this_method": true, "net_moment_μB_per_formula_unit": 4.0, "magnetisation_T": 0.2, "site_moments_μB": {"U": 2.19, "Ti1": 0.28, "Ti2": 0.23}, "spin_polarisation_at_fermi_level_percent": 100, "whole_band_gap_of_the_insulating_spin_eV": 3.74, "with_spin_orbit": {"sizes_of_spin_moments_μB": {"U": 2.05, "Ti": 0.27}, "net_spin_moment_μB_per_formula_unit": 3.89}, "without_it_on_the_same_k_points": {"sizes_of_spin_moments_μB": {"U": 2.19, "Ti": 0.26}, "net_spin_moment_μB_per_formula_unit": 4.0}, "list_of_orders": [{"order": "parallel spins", "energy_meV_per_magnetic_atom": 0}, {"order": "spins opposed in all of the U–U pairs at 5.41 Å, all at 5.49 Å and none at 7.70 Å", "energy_meV_per_magnetic_atom": 16.4}, {"order": "spins opposed in all of the U–U pairs at 5.41 Å, none at 5.49 Å and none at 7.70 Å", "energy_meV_per_magnetic_atom": 17.2}, {"order": "parallel spins with the moments on Ti reversed", "energy_meV_per_magnetic_atom": 28}]}, "structure": {"cell": {"a": 5.41, "b": 7.705, "c": 5.494, "beta": 90.33}, "sites": [["Ca", "1a", 0, 0, 0], ["Ca", "1a", 0.4835, 0, 0.5066], ["Ca", "1b", 0.5022, 0.5, 0.5957], ["U", "1b", 0.9858, 0.5, 0.0946], ["Ti", "2c", 0.4911, 0.2446, 0.0485], ["Ti", "2c", 0.9931, 0.2465, 0.5467], ["O", "1a", 0.5722, 0, 0.075], ["O", "1a", 0.9111, 0, 0.5683], ["O", "1b", 0.0727, 0.5, 0.5365], ["O", "1b", 0.4154, 0.5, 0.0267], ["O", "2c", 0.193, 0.213, 0.253], ["O", "2c", 0.285, 0.2076, 0.7574], ["O", "2c", 0.6995, 0.296, 0.3409], ["O", "2c", 0.7895, 0.2914, 0.8445]], "relaxed_in": "r²SCAN+U (U = 1 eV on uranium and 1.4 eV on Ti)", "starting_structure": "a guess, made by putting other elements into another crystal's structure, and relaxing or resizing it with learned potentials"}, "ground_state": {"method": "r²SCAN+U", "program": "dft", "energy_above_hull_meV_per_atom": 16}, "notes_on_the_results": {"notes": ["By their coarse meshes of k-points, the list's energies can be several meV off.", "The pairs that O bridges at over 140° are Ti–O–Ti at 3.77 to 3.93 Å (150 to 156°); and U–O–U at 5.41 Å (164°) and 5.49 Å (160°).", "This is the lowest state found from 35 collinear starts. The list's distances and energies, per U, are from rougher runs with fewer k-points, on the structure relaxed from parallel spins. With the two compared states relaxed and with the full k-points, the best other state (spins opposed in all of the pairs at 5.41 Å, none at 5.49 Å and none at 7.70 Å) lies 4.8 meV per U higher. The list leaves out further states, from +29 up.", "The electrons with a U may settle in several states, and this is the lowest that a search found in this cell.", "It is a half-metal, with its gap in the minority spin.", "The crystal comes out as a metal with its U, which suits insulators: a U favours moments, and an order of charges or orbitals that would open a gap can be missed."]}}